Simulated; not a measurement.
{"formula": "Sc2FeRuRh4B2", "space_group": "P4/mbm", "property": "orbital make-up of the electronic states", "method": {"name": "r²SCAN, with Löwdin's projections of the states", "program": "our DFT code", "known_error": "In our tests on 61 crystals, our DFT code and VASP agreed within 0.05 eV on a centre and 1 point on a share nine times in ten, but another choice of orbitals often changes a share by 10 to 60% of itself, and typically moves a centre by 0.1 eV, or by 0.3 for an early metal's d and 0.7 for a metal's p."}, "notes": ["Our DFT code projects the states on free atoms' orbitals, made orthogonal by Löwdin's method, and our own script averages over energy, so counts and shares are approximate.", "A shell's centre is the mean energy of the middle 80% of its filled states, over all its element's atoms, and its marks are the means around their 10% and 90% points. Its count includes its share of the bonds, so a formally empty shell has one too.", "Energies are from the Fermi level, and states are counted down to −12 eV, or −17 for Sc 3d and B 2p. A shell may have gaps between its marks, so its centre is a mean and needn't be a level. Weight in a distant band can pull a mark far out, and the centre too.", "Densities of states are of both spins, and are converged to about 5%, except beside narrow peaks and in dips. Those at the Fermi level are averaged over about 0.1 eV, so beside a steep edge they take in its tail.", "The rest of the states lies in shells that aren't named, such as most elements' outer s, or in no orbital, as between the atoms. Most metals' empty p shells aren't projected on, so their neighbours' counts and shares take in part of that weight.", "The d shell of Sc is wide enough to take in part of the neighbours' states, so its weight in the filled states and at the Fermi level can be too high.", "The remaining notes are on the crystal's structure and ground state.", "r²SCAN can give a metal moments that are too large, or that the real one lacks, and can choose the wrong order."], "values": {"filled_shells": {"Sc 3d": {"electrons_per_atom": 1.7, "centre_eV": -2.74, "lower_mark_eV": -5.6, "upper_mark_eV": -0.7}, "Fe 3d": {"electrons_per_atom": 6.4, "centre_eV": -3.89, "lower_mark_eV": -5.4, "upper_mark_eV": -1.4}, "Ru 4d": {"electrons_per_atom": 7.3, "centre_eV": -3.07, "lower_mark_eV": -6.1, "upper_mark_eV": -1.1}, "Rh 4d": {"electrons_per_atom": 8.3, "centre_eV": -3.09, "lower_mark_eV": -5.3, "upper_mark_eV": -1.3}, "B 2p": {"electrons_per_atom": 2.5, "centre_eV": -4.35, "lower_mark_eV": -6.2, "upper_mark_eV": -1.2}}, "states_at_the_fermi_level_per_eV_per_atom": 0.23, "mean_states_per_eV_per_atom_in_ranges_from_the_fermi_level": {"−1.5 to 0 eV": 0.58, "−0.3 to 0 eV": 0.24, "0 to 0.3 eV": 0.25, "0 to 1.5 eV": 0.6}, "shares_at_the_fermi_level_percent": {"Rh 4d": 33, "Sc 3d": 21, "B 2p": 10, "Ru 4d": 9, "Fe 3d": 5, "the rest": 21}, "states_at_the_fermi_level_per_eV_per_atom_of_its_element": {"Sc 3d": 0.25, "Fe 3d": 0.11, "Ru 4d": 0.21, "Rh 4d": 0.19, "B 2p": 0.12}}, "structure": {"cell": {"a": 9.3, "c": 3.015}, "sites": [["Sc", "4g", 0.1734, 0.6734, 0], ["Fe", "2a", 0, 0, 0], ["Ru", "2c", 0, 0.5, 0.5], ["Rh", "8j", 0.0723, 0.2141, 0.5], ["B", "4g", 0.3768, 0.8768, 0]], "relaxed_in": "r²SCAN", "starting_structure": "a calculated one from the Materials Project"}, "ground_state": {"method": "r²SCAN", "program": "our DFT code", "energy_above_hull_meV_per_atom": 0, "magnetic_order": "ferromagnetic"}, "notes_on_the_results": {"notes": ["Within 1.5 eV of the Fermi level the density of states, per eV and atom and averaged over about 0.1 eV, is highest (1.07) at −1.30 eV. Within 1.5 eV of the Fermi level it is lowest (0.23) at the Fermi level."]}, "run_times": {"this_property": ["Our DFT code, r²SCAN single point with density of states (20 atoms, 192 k-points, 1,078-point k-mesh for the density of states, spin-polarised): 80 s on 16 vCPUs (AMD EPYC)."]}}